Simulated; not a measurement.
{"formula": "ZnMoN2", "space_group": "P6_3mc", "property": "surface energy and work function", "of": {"face": "(1 0 -1 1)", "terminations": ["Mo, with N at 0.53 Å beneath it as cut", "Mo, with Zn at 0.15 Å beneath it as cut"]}, "method": {"name": "r²SCAN on a slab", "program": "dft", "known_error": "In our r²SCAN tests, work functions were 0.2 eV too low on average and up to 0.7 (37 faces of 16 crystals), and five elements' mean surface energies within 21% of measurement; compounds' are untested."}, "notes": ["The surface stress is rough: in our test on one face of a metal, it went from 0.8 to 1.9 N/m with the mesh and the thickness.", "The slab's two sides differ, so its energy and stress are their means, and any pair of numbers is in the order of the terminations.", "The slab is bare and stoichiometric. A learned potential (PET-OMat) chose its cut and starting positions, from which r²SCAN relaxed it, with its middle held. A reconstruction may have been missed, and no other thickness was tried."], "caution": "The crystal's structure or ground state is in some doubt; see the notes after the results.", "structure": {"cell": {"a": 2.915, "c": 11.409}, "sites": [["Zn", "2b", "1/3", "2/3", 0], ["Mo", "2b", "1/3", "2/3", 0.2294], ["N", "2b", "1/3", "2/3", 0.6125], ["N", "2b", "1/3", "2/3", 0.8355]], "relaxed_in": "r²SCAN", "starting_structure": "a calculated one from the Materials Project", "slab": {"atoms": 40, "thickness_A": 12.3, "surface_cell": {"a": 2.92, "b": 11.78, "gamma": 82.9}}}, "values": {"mean_surface_energy_J_per_m2": 2.42, "work_function_eV": [4.52, 4.1], "mean_tensile_surface_stress_averaged_over_directions_N_per_m": 2.6, "outer_atoms_move_out_from_slab_middle_A": [{"Mo": -0.12}, {"Mo": -0.15}]}, "ground_state": {"method": "r²SCAN", "program": "dft", "energy_above_hull_meV_per_atom": 8, "magnetic_order": "none"}, "notes_on_the_results": {"notes": ["The cut breaks 11.7 Mo–Mo (2.92 Å), 11.7 Mo–N (2.07 to 2.15 Å), 8.8 Zn–N (2.12 Å) and 2.9 Zn–Mo (2.62 Å) bonds per nm², for the two new faces together.", "Another cut of this face gives 2.52 J/m², as the mean of its two sides.", "The remaining notes are on the crystal's structure and ground state.", "In r²SCAN, a gap as narrow as this crystal's is often half the real one, or less."]}, "run_times": {"this_property": ["The learned potential PET-OMat, first guess at the structure, which DFT may not use (8 atoms): 9 s on 4 vCPUs (AMD EPYC).", "The learned potential PET-OMat, screening and relaxations of candidate slabs, 3 runs (at most 128 atoms): from 74 s (1 face) to 9.7 min (14 faces) on 16 vCPUs (AMD EPYC), summing to 13 min.", "r²SCAN relaxation in a fixed cell, 2 runs (8 atoms, 169 k-points, cell with vacuum): 14 s (5 steps) and 14 s (4 steps) on 4 vCPUs (AMD EPYC).", "r²SCAN relaxation in a fixed cell, 3 runs (40 atoms, 52 k-points, cell with vacuum, 6 steps): 58 s to 2.8 min each on 16 vCPUs (AMD EPYC), summing to 5.4 min.", "r²SCAN single point, 5 runs (8 atoms): from 14 s (361 k-points, cell with vacuum) to 89 s (2,565 k-points) on 4 vCPUs (AMD EPYC), summing to 3.1 min.", "r²SCAN single point, 3 runs (40 atoms, 95 k-points, cell with vacuum): 65 to 91 s each on 16 vCPUs (AMD EPYC), summing to 4.0 min.", "Together these used 6.2 vCPU-hours.", "These runs were for 5 cuts of its faces together."]}}